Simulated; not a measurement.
{"formula": "Sr2Ni5Cu5", "space_group": "Pmmm", "property": "orbital make-up of the electronic states", "method": {"name": "r²SCAN, with Löwdin's projections of the states", "program": "our DFT code", "known_error": "In our tests on 61 crystals, our DFT code and VASP agreed within 0.05 eV on a centre and 1 point on a share nine times in ten, but another choice of orbitals often changes a share by 10 to 60% of itself, and typically moves a centre by 0.1 eV, or by 0.3 for an early metal's d and 0.7 for a metal's p."}, "notes": ["Our DFT code projects the states on free atoms' orbitals, made orthogonal by Löwdin's method, and our own script averages over energy, so counts and shares are approximate.", "A shell's centre is the mean energy of the middle 80% of its filled states, over all its element's atoms, and its marks are the means around their 10% and 90% points. Its count includes its share of the bonds, so a formally empty shell has one too.", "Energies are from the Fermi level, and states are counted down to −12 eV. A shell may have gaps between its marks, so its centre is a mean and needn't be a level. Weight in a distant band can pull a mark far out, and the centre too.", "Densities of states are of both spins, and are converged to about 5%, except beside narrow peaks and in dips. Those at the Fermi level are averaged over about 0.1 eV, so beside a steep edge they take in its tail.", "The rest of the states lies in shells that aren't named, such as most elements' outer s, or in no orbital, as between the atoms. Most metals' empty p shells aren't projected on, so their neighbours' counts and shares take in part of that weight.", "The empty d shell of Sr is projected on for the shares, and not for the counts.", "The d shell of Sr is wide enough to take in part of the neighbours' states, so its weight at the Fermi level can be too high."], "caution": "The crystal's structure or ground state is in some doubt; see the notes after the results.", "values": {"filled_shells": {"Ni 3d": {"electrons_per_atom": 9.0, "centre_eV": -1.38, "lower_mark_eV": -3.1, "upper_mark_eV": -0.4}, "Cu 3d": {"electrons_per_atom": 9.8, "centre_eV": -2.96, "lower_mark_eV": -3.9, "upper_mark_eV": -1.6}}, "states_at_the_fermi_level_per_eV_per_atom": 0.47, "mean_states_per_eV_per_atom_in_ranges_from_the_fermi_level": {"−1.5 to 0 eV": 1.95, "−0.3 to 0 eV": 0.93, "0 to 0.3 eV": 0.45, "0 to 1.5 eV": 0.39}, "shares_at_the_fermi_level_percent": {"Ni 3d": 66, "Cu 3d": 9, "Sr 4d": 4, "the rest": 21}, "states_at_the_fermi_level_per_eV_per_atom_of_its_element": {"Sr 4d": 0.12, "Ni 3d": 0.75, "Cu 3d": 0.098}}, "structure": {"cell": {"a": 3.939, "b": 5.053, "c": 8.856}, "sites": [["Sr", "1a", 0, 0, 0], ["Sr", "1g", 0, 0.5, 0.5], ["Ni", "1d", 0.5, 0, 0.5], ["Ni", "4v", 0.5, 0.2507, 0.2534], ["Cu", "1f", 0.5, 0.5, 0], ["Cu", "2q", 0, 0, 0.3325], ["Cu", "2r", 0, 0.5, 0.1737]], "relaxed_in": "r²SCAN", "starting_structure": "a calculated one from the Alexandria database"}, "ground_state": {"method": "r²SCAN", "program": "our DFT code", "energy_above_hull_meV_per_atom": 13, "magnetic_order": "antiferromagnetic", "kind_of_order_is_decided_in_this_method": false}, "notes_on_the_results": {"notes": ["Within 1.5 eV of the Fermi level the density of states, per eV and atom and averaged over about 0.1 eV, is highest (2.64) at −0.85 eV. Within 1.5 eV of the Fermi level it is lowest (0.32) at +0.45 eV.", "The remaining notes are on the crystal's structure and ground state.", "The magnetic order is undecided, since the lowest states are too close to rank with confidence. DFT often gives a metal weak moments that the real one lacks, so this one's may not be real."]}, "run_times": {"this_property": ["Our DFT code, r²SCAN single point with density of states, 2 runs (24 atoms, 175 k-points, 1,053-point k-mesh for the density of states, spin-polarised): 2.7 to 2.8 min each on 16 vCPUs (AMD EPYC).", "Of these, the runs added for the analysis of the shells (methods run: r²SCAN) used 44 vCPU-minutes.", "Of these, the runs added for the analysis of the Fermi level (methods run: r²SCAN) used 43 vCPU-minutes.", "A calculation may also rest on runs that weren't added for it."]}}